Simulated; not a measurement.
{"material": "amorphous Ge₃₁Se₅₇S₁₂", "nominal_atomic_percent": {"Ge": 31.0, "S": 12.0, "Se": 57.0}, "how_its_cells_were_made": "A learned potential (a NEP) cooled 6 melts of about 100 atoms (starting temperature 1200 K) at 0.7 K/ps, under 0.3 GPa, and another, PET-MAD, annealed them. VASP, in r²SCAN+rVV10 without spin, then relaxed each glass's atoms and volume at 0 K. The melts were cooled under a load, which was chosen to bring six trial glasses near their measured densities. So fast a quench leaves more disorder than a real glass has, and the composition may really crystallise or unmix.", "cell": "Number 4 of 6. One cell's values scatter about the glass's.", "atoms_in_the_cell": {"Ge": 31, "S": 12, "Se": 57}, "structure": {"method": "A learned potential's quench, last relaxed in r²SCAN+rVV10 by our DFT code.", "cubic_cell_side_angstrom": 14.483, "positions_angstrom": {"Ge": [[9.87, 12.53, 13.76], [8.04, 2.7, 2.79], [7.26, 2.67, 11.21], [6.87, 11.81, 8.4], [0.28, 9.24, 10.87], [6.25, 11.74, 4.86], [14.31, 4.78, 1.69], [8.74, 8.86, 9.59], [3.85, 9.15, 11.42], [0.47, 12.06, 7.55], [1.25, 1.93, 13.74], [1.75, 2.17, 7.45], [3.53, 10.69, 9.43], [2.45, 2.12, 2.22], [11.97, 10.64, 1.54], [11.99, 7.23, 1.85], [14.25, 1.68, 10.54], [1.08, 14.19, 4.78], [6.94, 6.07, 1.99], [4.86, 8.32, 4.06], [7.03, 12.8, 13.91], [3.27, 5.65, 2.04], [8.78, 4.18, 14.12], [12.73, 11.87, 5.04], [8.52, 13.82, 10.87], [7.14, 0.02, 3.83], [9.24, 5.73, 10.78], [2.84, 7.55, 8.53], [12.21, 5.5, 4.96], [13.13, 4.35, 8.09], [10.9, 7.34, 7.6]], "S": [[8.51, 6.28, 0.42], [11.85, 12.47, 0.26], [7.27, 4.62, 3.65], [1.05, 4.15, 8.07], [8.64, 14.22, 0.09], [13.86, 13.24, 3.68], [12.72, 7.24, 6.31], [6.52, 13.42, 11.82], [6.33, 1.34, 2.2], [10.27, 12.59, 11.55], [8.3, 10.95, 14.07], [3.47, 9.47, 7.59]], "Se": [[8.24, 13.74, 8.51], [5.1, 5.61, 0.6], [12.37, 2.36, 9.38], [7.59, 7.27, 8.23], [14.23, 10.06, 1.35], [11.44, 12.88, 6.73], [1.47, 0.6, 9.25], [8.93, 7.04, 6.31], [1.86, 9.29, 12.64], [0.9, 14.15, 13.19], [3.45, 2.11, 0.08], [10.4, 4.45, 12.45], [7.38, 10.48, 6.5], [2.85, 7.78, 2.95], [12.74, 9.54, 11.66], [3.15, 6.02, 6.7], [4.7, 10.28, 0.48], [0.55, 7.56, 9.2], [10.55, 6.22, 3.46], [0.06, 2.32, 1.5], [14.43, 5.29, 4.0], [7.69, 12.33, 3.07], [9.33, 1.51, 11.16], [7.24, 10.51, 10.3], [4.41, 3.32, 9.13], [11.19, 5.78, 9.39], [3.18, 3.86, 3.63], [4.27, 10.62, 4.19], [12.5, 5.41, 0.35], [1.58, 5.65, 0.4], [4.68, 12.67, 8.78], [2.34, 12.99, 6.37], [6.73, 3.22, 13.46], [11.74, 3.55, 6.1], [13.4, 14.45, 11.97], [10.71, 9.54, 8.48], [0.66, 3.39, 12.02], [5.2, 1.61, 10.58], [9.85, 2.89, 1.3], [8.82, 7.86, 11.74], [11.12, 10.72, 3.76], [5.65, 13.92, 5.58], [13.98, 8.2, 2.78], [5.6, 9.34, 13.03], [13.33, 13.79, 7.86], [8.9, 1.43, 4.58], [0.43, 1.84, 5.5], [14.12, 10.31, 6.23], [4.32, 7.09, 10.34], [4.12, 2.2, 7.09], [4.8, 12.63, 0.22], [10.71, 8.83, 0.66], [1.25, 11.5, 9.8], [5.2, 6.81, 5.86], [7.36, 4.61, 9.85], [2.72, 14.42, 3.02], [6.96, 8.24, 2.94]]}}, "density": {"method": "The volume that VASP's r²SCAN+rVV10 gave after the learned potential's quench.", "known_error": "It was about 4% under the measured density in 32 chalcogenide glasses and films.", "g_per_cm3": 3.9}, "thermal_conductivity": {"method": "Calculated by the harmonic theory of Allen and Feldman, in r²SCAN+rVV10 without spin, by our plane-wave PAW DFT code. That relaxed the cell's atoms again at its volume, to 0.003 eV/Å, and found its force constants by perturbation theory, at 300 eV and Γ. They were interpolated to 4×4×4 wavevectors, with the long-ranged forces of the Born charges. A mode's diffusivity sums its couplings to the others by the heat flux, and we gave that sum's delta function a Gaussian's standard deviation of 0.44 meV, which is four spacings of the lower half of the modes. The modes have Bose–Einstein statistics, and the structure is frozen at every temperature. Anharmonicity, the long free paths of sound waves, any electrons' heat and a film's interfaces are left out.", "known_error": "It usually reads low, and it failed its check on changes. For about 35 chalcogenide glasses and films at room temperature, it gave a median of about 0.75 of the measured value, and 0.6 to 1.15 for eight in ten. Most bulk selenides read about 0.7, as did Ge₂Sb₂Te₅, the best-measured film, while one laboratory's films and two Te-rich glasses mostly read high. It followed the changes among bulk Ge–Ga–Se glasses, but among like tellurides it did worse than assuming none. Other temperatures are unchecked, and many such glasses soften or crystallise below 600 K.", "at_300_k_w_per_m_k": 0.146, "along_x_y_and_z_at_300_k_w_per_m_k": [0.12, 0.163, 0.156], "by_temperature_w_per_m_k": {"100 K": 0.128, "150 K": 0.138, "200 K": 0.142, "250 K": 0.145, "300 K": 0.146, "400 K": 0.148, "500 K": 0.148, "600 K": 0.149}}, "dielectric_response": {"method": "Perturbation theory in r²SCAN+rVV10 by our DFT code, on one shifted k-point, with the ions' part from the harmonic modes at Γ. One soft mode can dominate that part in a cell.", "known_error": "These weren't checked against measurements, and defect levels in a quenched cell's gap can inflate them. In 99 chalcogenide cells the electronic constant was a median 6% above that of a method in VASP, and the static one 9%.", "electronic_dielectric_constant": 5.93, "static_dielectric_constant": 8.1, "mean_born_charges_e": {"Ge": 2.4, "S": -1.55, "Se": -0.98}}, "run_times": ["r²SCAN+rVV10 relaxation, perturbation theory with a field and Allen–Feldman sums in our DFT code (100 atoms): 885 s on 16 vCPUs (AMD EPYC)."]}